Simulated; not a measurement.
{"formula": "SiO2", "space_group": "C222_1", "property": "Seebeck coefficient against doping and temperature", "of": {"carriers": "electrons"}, "method": {"name": "Boltzmann equation at a constant relaxation time, on HSE06's bands with spin–orbit coupling, as our own script fitted them to its levels and r²SCAN's", "program": "The DFT code and BoltzTraP2 26.3.1", "known_error": "In our only tests with gaps over 1 eV in r²SCAN, on three oxides and TiCoSb, whose gaps reach 2.2 eV, it fell short of all 14 measured coefficients, typically by a third. Our checks add no k-points between the lines that a note describes, so a value can occasionally be off by several times what they show, above all where many bands cross near an edge, as in a supercell."}, "notes": ["Each mass is that of one parabolic band with as many electrons and the same conductivity or Seebeck coefficient.", "The values without an axis are for grains of all orientations side by side.", "While one sign of carrier conducts, the coefficient depends on how the relaxation time changes with energy, and not on its length. The second set of values has scattering in proportion to the density of states, which in doped crystals missed measurements by more, nearly always falling short, and sometimes had the wrong sign.", "The highest power factor is sought among the dopings of 10¹⁷ to 10²¹ per cm³ that give the coefficient the carriers' own sign, and leave the Fermi level within 0.5 eV of the gap.", "Doping only moves the Fermi level in the static crystal's bands, which is crude at 10²¹ per cm³. Phonon drag and polarons are left out, and whether the crystal can be so doped or so heated isn't calculated.", "The remaining notes are on the crystal's structure and ground state.", "The gap in r²SCAN is typically 20 to 30% too narrow, by our tests."], "caution": "The crystal's structure or ground state is in some doubt; see the notes after the results.", "values": {"net_doping_per_cm3": [1e+18, 1e+19, 1e+20, 1e+21], "seebeck_coefficient_microvolt_per_K": {"300 K": [-416, -225, -74, null], "600 K": [-506, -310, -133, null], "900 K": [-559, -362, -176, null]}, "seebeck_coefficient_with_scattering_by_density_of_states_microvolt_per_K": {"300 K": [-372, -184, -50, null], "600 K": [-461, -266, -98, null], "900 K": [-512, -316, -135, null]}, "seebeck_coefficient_by_axis_microvolt_per_K": {"a": {"300 K": [-416, -225, -75, null], "600 K": [-506, -310, -133, null], "900 K": [-559, -362, -176, null]}, "b": {"300 K": [-417, -225, -74, null], "600 K": [-506, -310, -133, null], "900 K": [-559, -362, -176, null]}, "c": {"300 K": [null, null, -74, null], "600 K": [-506, -310, -133, null], "900 K": [-559, -362, -176, null]}}, "conductivity_over_relaxation_time_1e18_per_ohm_m_s": {"300 K": [0.051, 0.51, 5.0, null], "600 K": [0.05, 0.5, 4.9, null], "900 K": [0.049, 0.49, 4.8, null]}, "conductivity_over_relaxation_time_by_axis_1e18_per_ohm_m_s": {"a": {"300 K": [0.051, 0.51, 5.0, null], "600 K": [0.05, 0.5, 4.9, null], "900 K": [0.049, 0.49, 4.9, null]}, "b": {"300 K": [0.051, 0.51, 5.0, null], "600 K": [0.05, 0.5, 4.9, null], "900 K": [0.049, 0.49, 4.8, null]}, "c": {"300 K": [null, null, 4.9, null], "600 K": [0.049, 0.49, 4.9, null], "900 K": [0.049, 0.49, 4.8, null]}}, "fermi_level_above_the_conduction_band_bottom_eV": {"300 K": [-0.06, 0.01, 0.14, null], "600 K": [-0.17, -0.05, 0.12, null], "900 K": [-0.31, -0.13, 0.09, null]}, "conductivity_mass_in_electron_masses": {"300 K": [0.56, 0.56, 0.57, null], "600 K": [0.56, 0.57, 0.57, null], "900 K": [0.57, 0.57, 0.58, null]}, "seebeck_mass_in_electron_masses": {"300 K": [0.55, 0.55, 0.55, null], "600 K": [0.55, 0.55, 0.55, null], "900 K": [0.56, 0.56, 0.56, null]}, "highest_power_factor_over_relaxation_time_1e10_W_per_m_K2_s": {"300 K": 3.1, "600 K": 8.7, "900 K": 16}, "doping_at_that_power_factor_per_cm3": {"300 K": 4e+19, "600 K": 1e+20, "900 K": 2e+20}, "seebeck_coefficient_at_that_power_factor_microvolt_per_K": {"300 K": -130, "600 K": -133, "900 K": -131}, "gap_of_these_bands_eV": 7.49}, "structure": {"cell": {"a": 4.932, "b": 8.827, "c": 8.202}, "sites": [["Si", "8c", 0.0914, 0.1639, 0.0628], ["O", "4a", 0.1912, 0, 0], ["O", "4b", 0, 0.1544, 0.25], ["O", "8c", 0.1593, 0.2187, 0.549]], "relaxed_in": "r²SCAN", "starting_structure": "a calculated one from the Materials Project"}, "ground_state": {"method": "r²SCAN", "program": "dft", "energy_above_hull_meV_per_atom": 9, "magnetic_order": "none"}, "notes_on_the_results": {"notes": ["The bands are r²SCAN's, corrected by a fit to HSE06's own levels at 59 k-points. Near the edges the fit misses a point that is left out of it by about 1 meV, on average.", "The bands have a gap of 7.49 eV, against a gap of 6.33 eV in r²SCAN with spin–orbit coupling.", "Within 0.3 eV of their bottom, the conduction bands have minima at Γ (one valley).", "The sums count the calculated bands' states within 1.2 eV of the band edges, with BoltzTraP2's limit on the Fermi function's argument (fd._FD_XMAX) set to 60. For the second set, our script finds the mean squared velocity at each energy in bins of 0.005 meV, on up to eight randomly shifted k-meshes.", "BoltzTraP2 interpolated the bands from 626 k-points that symmetry leaves distinct, and misses further points near the edges by about 1 meV. The crystal's lattice planes lie up to 8.2 Å apart, so each k-point near a band edge was put on a line of 16 across the zone, at right angles to those planes. As a check, the sums were repeated with lines of half as many, and with a Fourier series that is smoother from one line to the next, each time with other random shifts. That changes the given tables of Seebeck coefficients and conductivities by 4% or less, with a coefficient's size taken as at least 86 μV/K and at most 500. Any that it changes by over 5%, or doesn't give, is null, as is an axis's coefficient wherever its conductivity is. So is any mass or power factor that rests on one, or itself changes by over 10%, or whose best doping isn't settled.", "A Seebeck coefficient is also null where the Fermi level would lie over 0.5 eV beyond the gap, which wasn't calculated.", "The remaining notes are on the crystal's structure and ground state.", "The crystal's relaxation moved far from the starting structure.", "The crystal lies 9 meV per atom above another structure of this formula, a measured one (COD 9005017) in space group P3_221."]}, "run_times": {"this_property": ["r²SCAN+SOC single point with band energies, 4 runs (12 atoms, 48 k-points): from 8 s (bands at 12 k-points) to 26 s (bands at 149 k-points) on 16 vCPUs (AMD EPYC), summing to 63 s.", "Gaussian-process model of a hybrid's correction to the bands, 3 runs: 2 to 3 s each on 4 vCPUs (AMD EPYC), summing to 8 s.", "HSE06+SOC single point with band energies, 2 runs (12 atoms, 32 k-points, light settings): 78 s (bands at 27 k-points) and 78 s (bands at 20 k-points) on 16 vCPUs (AMD EPYC).", "r²SCAN+SOC single point with band energies, 3 runs (12 atoms, 48 k-points, bands at 146 k-points): 35 to 81 s each on 16 vCPUs (Intel Xeon), summing to 2.6 min.", "BoltzTraP2, band interpolation and Boltzmann transport, 3 runs (12 atoms, 16 bands): from 39 s (353 irreducible k-points) to 41 s (626 irreducible k-points) on 4 vCPUs (AMD EPYC), summing to 2.0 min.", "BoltzTraP2, band interpolation and search for valleys (12 atoms, 16 bands, 194 irreducible k-points): 3 s on 4 vCPUs (AMD EPYC).", "Together these used 1.8 vCPU-hours."]}}